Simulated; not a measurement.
{"formula": "Ta5Mo2", "space_group": "P-1", "property": "electric field gradients and quadrupole couplings", "method": {"name": "r²SCAN", "program": "dft", "known_error": "In our tests on 74 crystals, 83 quadrupole couplings of various elements lay typically 10% from the measured ones, and within 25% four times in five, though small ones can be far off."}, "notes": ["The gradients are for atoms at rest. Vzz is the tensor's principal value of largest size. A coupling is the size of eQVzz/h, for the isotope's tabulated quadrupole moment Q (Stone, IAEA, INDC(NDS)-0833, 2021). A site's number counts its element's sites in the structure's order.", "Spin–orbit coupling is left out, which can move the gradients at and beside Ta. In our tests it moved some heavy elements' by next to nothing, and Bi's in Bi₂Se₃ by over half."], "caution": "Some of these results are doubtful; see the notes after them.", "structure": {"cell": {"a": 2.869, "b": 6.983, "c": 7.051, "alpha": 117.91, "beta": 97.03, "gamma": 97.77}, "sites": [["Ta", "1a", 0, 0, 0], ["Ta", "2i", 0.1656, 0.5661, 0.8563], ["Ta", "2i", 0.4309, 0.7225, 0.5712], ["Mo", "2i", 0.282, 0.1429, 0.7136]], "relaxed_in": "r²SCAN", "starting_structure": "a calculated one from the Alexandria database"}, "values": {"sites": {"Ta1": {"Vzz_1e21_V_per_m2": 4.46, "asymmetry": 0.95, "isotope": "181Ta", "quadrupole_coupling_size_MHz": 342, "highest_NQR_line_MHz": 66.2}, "Ta2": {"Vzz_1e21_V_per_m2": 3.22, "asymmetry": 0.44, "isotope": "181Ta", "quadrupole_coupling_size_MHz": 247, "highest_NQR_line_MHz": 51.8}, "Ta3": {"Vzz_1e21_V_per_m2": -3.15, "asymmetry": 0.01, "isotope": "181Ta", "quadrupole_coupling_size_MHz": 242, "highest_NQR_line_MHz": 51.8}, "Mo": {"Vzz_1e21_V_per_m2": -1.72, "asymmetry": 0.36, "Vzz_axis": "at 88° to its shortest bond (to Ta)", "isotope": "95Mo", "quadrupole_coupling_size_MHz": 0.914, "highest_NQR_line_MHz": 0.267}}}, "ground_state": {"method": "r²SCAN", "program": "dft", "energy_above_hull_meV_per_atom": 70, "magnetic_order": "none"}, "notes_on_the_results": {"notes": ["At Mo, a coarser mesh of k-points changes the gradient by 5%.", "By Löwdin's projections, Mo's d orbitals hold 5.34 electrons, and dxy + dx²−y² − (dxz + dyz)/2 − dz² is +0.13, with z along the axis of Vzz. These counts move charge from anions to cations, so they compare only between sites with like neighbours, and to about 0.03 electron. A positive imbalance makes Vzz more positive, but uneven p orbitals, which aren't counted, often outweigh it.", "At Ta1, Ta2 and Ta3, a coarser mesh of k-points may change the gradient by up to a quarter, or by 0.04 × 10²¹ V/m² where it is small.", "Where the asymmetry is near 1, Vzz's sign and axis say little.", "The remaining notes are on the crystal's structure and ground state.", "The crystal lies 70 meV per atom above another structure of this formula, one from Alexandria in space group C2/m."]}, "run_times": {"this_property": ["r²SCAN single point with electric field gradients, 2 runs (7 atoms): 36 s (1,728 k-points) and 50 s (3,696 k-points) on 16 vCPUs (Intel Xeon).", "r²SCAN single point (7 atoms, 833 k-points): 30 s on 16 vCPUs (Intel Xeon).", "Together these used 31 vCPU-minutes."]}}